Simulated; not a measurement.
{"formula": "BaC6", "space_group": "P6_3/mmc", "property": "orbital make-up of the electronic states", "method": {"name": "r²SCAN, with Löwdin's projections of the states", "program": "our DFT code", "known_error": "In our tests on 61 crystals, our DFT code and VASP agreed within 0.05 eV on a centre and 1 point on a share nine times in ten, but another choice of orbitals often changes a share by 10 to 60% of itself, and typically moves a centre by 0.1 eV, or by 0.3 for an early metal's d and 0.7 for a metal's p."}, "notes": ["Our DFT code projects the states on free atoms' orbitals, made orthogonal by Löwdin's method, and our own script averages over energy, so counts and shares are approximate.", "A shell's centre is the mean energy of the middle 80% of its filled states, over all its element's atoms, and its marks are the means around their 10% and 90% points. Its count includes its share of the bonds, so a formally empty shell has one too.", "Energies are from the Fermi level, and states are counted down to −17 eV. A shell may have gaps between its marks, so its centre is a mean and needn't be a level. Weight in a distant band can pull a mark far out, and the centre too.", "Densities of states are of both spins, and are converged to about 5%, except beside narrow peaks and in dips. Those at the Fermi level are averaged over about 0.1 eV, so beside a steep edge they take in its tail.", "The rest of the states lies in shells that aren't named, such as most elements' outer s, or in no orbital, as between the atoms. Most metals' empty p shells aren't projected on, so their neighbours' counts and shares take in part of that weight.", "The empty d shell of Ba is projected on for the shares, and not for the counts.", "The d shell of Ba is wide enough to take in part of the neighbours' states, so its weight at the Fermi level can be too high.", "These states are calculated without spin–orbit coupling, which would split Ba 5p."], "values": {"filled_shells": {"Ba 5p": {"electrons_per_atom": 5.9, "centre_eV": -14.48, "lower_mark_eV": -14.9, "upper_mark_eV": -13.3}, "C 2p": {"electrons_per_atom": 3.0, "centre_eV": -7.82, "lower_mark_eV": -13.6, "upper_mark_eV": -3.1}}, "states_at_the_fermi_level_per_eV_per_atom": 0.21, "mean_states_per_eV_per_atom_in_ranges_from_the_fermi_level": {"−1.5 to 0 eV": 0.19, "−0.3 to 0 eV": 0.22, "0 to 0.3 eV": 0.2, "0 to 1.5 eV": 0.22}, "shares_at_the_fermi_level_percent": {"C 2p": 48, "Ba 5d": 36, "the rest": 16}, "states_at_the_fermi_level_per_eV_per_atom_of_its_element": {"Ba 5d": 0.54, "C 2p": 0.12}}, "structure": {"cell": {"a": 4.316, "c": 10.603}, "sites": [["Ba", "2c", "1/3", "2/3", 0.25], ["C", "12i", 0.3335, 0, 0]], "relaxed_in": "r²SCAN", "starting_structure": "a calculated one from the Materials Project"}, "ground_state": {"method": "r²SCAN", "program": "our DFT code", "energy_above_hull_meV_per_atom": 0, "magnetic_order": "none"}, "notes_on_the_results": {"notes": ["Within 1.5 eV of the Fermi level the density of states, per eV and atom and averaged over about 0.1 eV, is highest (0.23) at the upper end of that range. Within 1.5 eV of the Fermi level it is lowest (0.034) at the lower end of that range."]}, "run_times": {"this_property": ["Our DFT code, r²SCAN single point with density of states, 2 runs (14 atoms, 400 k-points, 2,268-point k-mesh for the density of states): 14 to 16 s each on 16 vCPUs (AMD EPYC).", "Of these, the runs added for the analysis of the shells (methods run: r²SCAN) used 3.7 vCPU-minutes.", "Of these, the runs added for the analysis of the Fermi level (methods run: r²SCAN) used 4.3 vCPU-minutes.", "A calculation may also rest on runs that weren't added for it."]}}